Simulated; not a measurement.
{"formula": "BiGaTe", "space_group": "Cm", "property": "point defect", "of": {"defect": "I on Te's site", "site": ["Te", "2a", 0.2502, 0, 0.6809]}, "method": {"name": "HSE06 supercell at one k-point, with the atoms held where r²SCAN+rVV10 left them after a search in PBEsol, and corrected for its size", "program": "VASP 6.6.1, with our DFT code for the band gap and the permittivities, and pydefect 0.10.1 for the correction"}, "notes": ["Charges from +1 to −1 were calculated, in a supercell of 48 atoms whose images lie 10.8 Å apart. There, at one mean-value k-point, away from Γ, VASP relaxed 13 defect structures with PBEsol, and then, with r²SCAN+rVV10, the best at each charge that the defect held. A relaxation stops, often at its first step in the second functional, once it is predicted to gain under 4 meV more in the first or 8 meV in the second, and that gain is counted. One that runs out of steps may have up to 50 meV left. The size correction (after Kumagai and Oba) uses a static permittivity of 9.5 to 13.8 by axis. Of two sites it is on the one that is lowest at a charge of +1, by 0.05 eV in PBEsol. Its other charges were started only there, and on another site its levels may differ.", "Only the nearest neighbours are listed, so longer bonds may be left out.", "The remaining notes are on the crystal's structure and ground state.", "The ground state's two gaps alone don't show whether spin–orbit coupling has inverted the bands.", "Without spin–orbit coupling, the gap in r²SCAN+rVV10 of a compound of Pb, Bi or Po can be far wider than the real one, as it is in PbTe and Bi₂Te₃.", "With spin–orbit coupling a gap in r²SCAN+rVV10 is usually too narrow, unless the bands are inverted, so it needn't be nearer the real one than the gap without."], "caution": "Some of these results are doubtful; see the notes after them.", "structure": {"cell": {"a": 16.307, "b": 4.151, "c": 6.856, "beta": 115.49}, "sites": [["Bi", "2a", 0, 0, 0], ["Bi", "2a", 0.4931, 0, 0.678], ["Ga", "2a", 0.1836, 0, 0.2512], ["Ga", "2a", 0.674, 0, 0.7872], ["Te", "2a", 0.2502, 0, 0.6809], ["Te", "2a", 0.7798, 0, 0.2101]], "relaxed_in": "r²SCAN+rVV10", "starting_structure": "a calculated one from the Alexandria database"}, "values": {"host_band_gap_eV": 1.5, "stable_charges": [1, 0], "transition_levels": [{"charges": "+1/0", "above_valence_band_eV": null, "below_conduction_band_eV": null}]}, "ground_state": {"method": "r²SCAN+rVV10", "program": "our DFT code", "energy_above_hull_meV_per_atom": 52, "magnetic_order": "none"}, "notes_on_the_results": {"notes": ["VASP then ran HSE06 on three of the defect's structures and on the perfect cell, with the atoms held. Those are the states that were stable in r²SCAN or might become so, and the hybrid hasn't tested any other charge. The valence-band top is the perfect cell's highest level, moved by r²SCAN's step from its k-point to the true top, and the gap of 1.5 eV is HSE06's by our DFT code. These values leave out spin–orbit coupling, which narrows the ground state's gap by 0.59 eV.", "A carrier is widely spread in the hybrid. In so small a cell its exchange with itself and the size correction then make its level too deep, so that isn't settled.", "As the Fermi level rises through the gap, the defect's charge goes from +1 to 0. (+1/0) isn't settled, and came out 1.43 eV above the valence-band top and 0.07 eV below the conduction-band bottom. No negative state was found to be stable in the gap (though the crossing (0/−1) lies only 0.08 eV inside the conduction band).", "Counting from the valence-band top, the study from r²SCAN+rVV10's energies, in the same gap, has (+1/−1) at 1.39 eV. Not all of that study's levels are settled.", "At a charge of +1, it has 3 Ga at 2.84 to 2.87 Å, where Te had 3 Ga at 2.67 Å, and lies 0.3 Å off the site. At a charge of 0, with one unpaired electron and 84% of the atoms' spin on eight Bi, it has 3 Ga at 2.85 to 2.87 Å, where Te had 3 Ga at 2.67 Å, and lies 0.3 Å off the site.", "At a charge of 0 a carrier has a wide orbital, which in so small a cell gains up to 0.08 eV too much by exchange with itself, so it may be bound that much less."], "on_the_method": {"known_error": "Twenty donors' levels were 0.13 eV from measured ones on average, but the eight deeper than 0.1 eV were 0.3 off and the worst 1.2."}}, "run_times": {"this_property": ["Our DFT code, r²SCAN single point, 2 runs (6 atoms): 8 s (48 k-points) and 18 s (200 k-points) on 4 vCPUs (AMD EPYC).", "Our DFT code, r²SCAN single point with band energies, 5 runs (6 atoms): from 10 s (48 k-points, bands at 11 k-points) to 24 s (135 k-points, bands at 4 k-points) on 4 vCPUs, summing to 90 s.", "Our DFT code, HSE06 single point with band energies (6 atoms, 80 k-points, bands at 5 k-points): 3.4 min on 16 vCPUs (Intel Xeon).", "Our DFT code, r²SCAN DFPT Γ-point phonons, permittivity and Born charges with their ground state (6 atoms, 135 k-points, 525-point k-mesh for the density and further k-points of its own for the field's response): 2.6 min on 16 vCPUs (Intel Xeon).", "pydefect, finite-size charge corrections, 15 runs: 2 to 3 s each on 4 vCPUs (Intel Xeon), summing to 32 s.", "Its runs, timed or not, include those on the perfect crystal, and the semilocal search for the defect's structures."]}}